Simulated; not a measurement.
{"formula": "PbFeGe3O7(OH)2·H2O", "space_group": "P2_1/m", "property": "orbital make-up of the electronic states", "method": {"name": "r²SCAN+U (U = 2.5 eV on Fe), with Löwdin's projections of the states", "program": "our DFT code", "known_error": "In our tests on eleven compounds of Cr to Ni, VASP's U, which acts on other orbitals than our DFT code's, gave the d states 1 to 9 points more of the valence edge, in one made the lowest empty state another band's, and moved the d states' centre up by up to 0.4 eV and the anion's p down by up to 0.6 in the five where those were compared, while another choice of orbitals often changes a share by 10 to 60% of itself."}, "notes": ["Our DFT code projects the states on free atoms' orbitals, made orthogonal by Löwdin's method, and our own script averages over energy, so counts and shares are approximate.", "A shell's centre is the mean energy of the middle 80% of its filled states, over all its element's atoms, and its marks are the means around their 10% and 90% points. Its count includes its share of the bonds, so a formally empty shell has one too.", "What a shell has below the lowest energy that is counted, as in the 2s bands of N, O and F, is left out, so its count can be short.", "Energies are from the valence-band top, and states are counted down to −12 eV, or −17 for Pb 6s and Ge 4s. A shell may have gaps between its marks, so its centre is a mean and needn't be a level. Weight in a distant band can pull a mark far out, and the centre too.", "The U lowers the filled states of the shell that it acts on and raises the empty ones, so these figures depend on its size.", "The shares of the highest filled and the lowest empty state are means over any states that are degenerate with them. Those within 0.3 eV can differ, since a flatter band nearby can outweigh that state.", "The rest of the states lies in shells that aren't named, such as most elements' outer s, or in no orbital, as between the atoms. Most metals' empty p shells aren't projected on, so their neighbours' counts and shares take in part of that weight.", "These states are calculated without spin–orbit coupling, which would split Pb 6p.", "The remaining notes are on the crystal's structure and ground state.", "In our tests on oxides, the gap in r²SCAN with a U missed measured ones by 0.5 eV on average, and was about as often too wide as too narrow.", "With spin–orbit coupling a gap in r²SCAN+U is usually too narrow, so it needn't be nearer the real one than the gap without.", "r²SCAN+U can choose the wrong magnetic order, or give one to a crystal that really has none."], "caution": "The crystal's structure or ground state is in some doubt; see the notes after the results.", "values": {"filled_shells": {"Pb 6s": {"electrons_per_atom": 1.9, "centre_eV": -6.44, "lower_mark_eV": -8.7, "upper_mark_eV": -1.8}, "Pb 6p": {"electrons_per_atom": 0.8, "centre_eV": -4.54, "lower_mark_eV": -6.5, "upper_mark_eV": -2.9}, "Fe 3d": {"electrons_per_atom": 6.2, "centre_eV": -3.03, "lower_mark_eV": -5.8, "upper_mark_eV": -0.1}, "Ge 4s": {"electrons_per_atom": 0.6, "centre_eV": -9.18, "lower_mark_eV": -10.6, "upper_mark_eV": -6.5}, "Ge 4p": {"electrons_per_atom": 1.0, "centre_eV": -6.11, "lower_mark_eV": -8.5, "upper_mark_eV": -3.9}, "O 2p": {"electrons_per_atom": 5.0, "centre_eV": -4.46, "lower_mark_eV": -8.3, "upper_mark_eV": -2.4}, "H 1s": {"electrons_per_atom": 0.3, "centre_eV": -8.21, "lower_mark_eV": -9.5, "upper_mark_eV": -5.1}}, "shares_within_0.3_eV_of_the_valence_band_top_percent": {"Fe 3d": 94, "O 2p": 3, "Ge 4s": 1, "the rest": 2}, "shares_within_0.3_eV_of_the_conduction_band_bottom_percent": {"Ge 4s": 25, "Pb 6p": 23, "O 2p": 15, "Ge 4p": 4, "H 1s": 4, "Fe 3d": 4, "Pb 6s": 1, "the rest": 25}, "shares_of_the_highest_filled_state_percent": {"Fe 3d": 94, "O 2p": 3, "Ge 4s": 1, "the rest": 2}, "shares_of_the_lowest_empty_state_percent": {"Pb 6p": 33, "Ge 4s": 18, "O 2p": 9, "Ge 4p": 7, "Fe 3d": 3, "H 1s": 2, "the rest": 28}}, "structure": {"cell": {"a": 5.414, "b": 13.59, "c": 5.91, "beta": 111.95}, "sites": [["Pb", "2e", 0.3234, 0.25, 0.149], ["Fe", "2a", 0, 0, 0], ["Ge", "2d", 0.5, 0, 0.5], ["Ge", "4f", 0.0023, 0.629, 0.4639], ["O", "2e", 0.0735, 0.25, 0.4739], ["O", "2e", 0.6835, 0.25, 0.9559], ["O", "4f", 0.1387, 0.1129, 0.8514], ["O", "4f", 0.1596, 0.0616, 0.3749], ["O", "4f", 0.3468, 0.6111, 0.5999], ["O", "4f", 0.3965, 0.5565, 0.1893], ["H", "4f", 0.3457, 0.6906, 0.1447], ["H", "4f", 0.4552, 0.0601, 0.867]], "relaxed_in": "r²SCAN+U (U = 2.5 eV on Fe)", "starting_structure": "a calculated one from the Materials Project"}, "ground_state": {"method": "r²SCAN+U", "program": "our DFT code", "energy_above_hull_meV_per_atom": 0, "magnetic_order": "antiferromagnetic"}, "notes_on_the_results": {"notes": ["The remaining notes are on the crystal's structure and ground state.", "The electrons with a U may settle in several states, and this is the lowest that a search found in this cell.", "The ground state's band edges weren't searched for again with spin–orbit coupling, so its gap with that may be too wide."]}, "run_times": {"this_property": ["Our DFT code, r²SCAN+U single point with density of states (76 atoms, 45 k-points, 220-point k-mesh for the density of states, spin-polarised): 11 min on 16 vCPUs (AMD EPYC)."]}}